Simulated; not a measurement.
{"title": "First ligand exchange, on hydroxylated bixbyite In₂O₃(111), with 3.4 bridging OH per nm²: Hf(NMe₂)₄ binds at O–H and loses NMe₂ as HNMe₂", "sort": "first ligand exchange", "process": "Steps of this sort occur in a precursor's half-cycle of atomic layer deposition. These molecules and this surface are one of many combinations that were calculated for comparison, and need not be a working process.", "equation": "O–H* + Hf(NMe₂)₄ → O–Hf(NMe₂)₃* + HNMe₂", "notation": "A star marks what is bound to the surface. NMe₂ is dimethylamido.", "surface": "hydroxylated bixbyite In₂O₃(111), with 3.4 bridging OH per nm²", "molecules": ["Hf(NMe₂)₄, tetrakis(dimethylamido)hafnium (TDMAH)", "HNMe₂, dimethylamine"], "series": [{"series": "on several surfaces: Hf(NMe₂)₄ binds at X–H and loses NMe₂ as HNMe₂", "what_changes": "the surface", "here": "hydroxylated bixbyite In₂O₃(111), with 3.4 bridging OH per nm²"}, {"series": "on hydroxylated bixbyite In₂O₃(111), with 3.4 bridging OH per nm²: M(NMe₂)₄ binds at O–H and loses NMe₂ as HNMe₂", "what_changes": "the central atom M", "here": "Hf"}, {"series": "on hydroxylated bixbyite In₂O₃(111), with 3.4 bridging OH per nm²: HfL₄ binds at O–H and loses L as HL", "what_changes": "the ligand L", "here": "NMe₂"}], "method": {"slab": "The slab was cut from the bulk crystal, with 3 trilayers, of which the lowest is held. Water was split on it, at places that were sought with the learned potential PET-MAD and ranked in r²SCAN+rVV10. Its back has the same ending, which is held too. The cell has r²SCAN+rVV10's own lattice constants. For this record DFT relaxed all but the 49 held atoms of the slab's 138 (In₄₈H₁₂O₇₈), in a periodic cell of 14.32 by 14.32 Å at 120° (1.78 nm²) that is 30 Å high.", "dft": "Plane-wave PAW DFT in our DFT code, with a cutoff of 540 eV (around which the plane waves fade out), the Γ point alone, Gaussian smearing of 0.01 eV and a dipole correction. Each gas is one molecule in a box, at the same cutoff. Structures were converged on r²SCAN+rVV10's own forces, to 0.03 eV/Å unless a doubt says otherwise, by our optimiser, in which a learned potential only chooses the next point. Each energy is then a single point with a search for lower electronic states, magnetic ones included. The values in HSE06-D3(BJ), rev-vdW-DF2 and RPBE are such single points on r²SCAN+rVV10's structures, and not those methods' own minima or saddles. RPBE has no dispersion term, so can put a state that dispersion binds, as it does a large adsorbed molecule, far too high.", "search": "Paths were searched with the potential PET-MAD (PET-MAD-S 1.6, learned from r²SCAN without spin), with D3(BJ) added. From 28 choices of reacting atoms it relaxed 208 poses with the bonds half made, tried to climb from 32 of them to saddles, and drove the bonds from 20 other starts, and found 37 paths, repeats included. The choices were of these sorts: at an OH bonded to two In, with that group's own hydrogen; at an OH bonded to three In, with that group's own hydrogen; at an OH bonded to three In, with the proton of a neighbour, an OH bonded to three In; at an OH bonded to three In, with the proton of a neighbour, an OH bonded to two In; at an OH bonded to two In, with the proton of a neighbour, an OH bonded to three In; at an O atom bonded to three In, with the proton of a neighbour, an OH bonded to two In; at an OH bonded to two In, with that group's own hydrogen, from a start that also touches an O atom bonded to four In; at an OH bonded to three In, with that group's own hydrogen, from a start that also touches an OH bonded to three In; and 2 more. A second learned potential made 192 further searches for saddles and relaxed 200 poses of the adsorbed gas. 6 of the lowest paths were then tried in DFT. Each saddle has a negative curvature in DFT, and was followed down on both sides. A lower path, or another reaction altogether, may exist. Any barrier between the gas and the path's start wasn't searched for in DFT.", "zero_point_terms": "They are harmonic, from the vibrations of 15 atoms at and around the reacting bonds, with all the others held. Each is for r²SCAN+rVV10's own states, and needn't suit a method whose value is between others. None is given for a value whose free molecule isn't wholly among those atoms.", "warnings": "The optimiser's points go through the program's interface for dynamics, which can warn of a trajectory's energy whenever the search jumps to an unrelated structure. A real change of electronic state at a given structure shows against its single point, and is then listed as a doubt."}, "known_errors": ["This sort of step missed our check against measurements. Against 4 measured apparent activation energies, of silanes with silica's OH and of water with Al–CH₃, with zero-point terms added, r²SCAN+rVV10 was off by 0.27 eV on average (31% of their mean size), and too low in 2. On the same structures the error was 0.26 eV (30%) in HSE06-D3(BJ), 0.28 eV (33%) in rev-vdW-DF2, 0.48 eV (56%) in RPBE. Of 5 differences over 0.3 eV between those cases, r²SCAN+rVV10 had the right sign in 3, and was off by 0.45 eV (55%) on average. One reference was measured in supercritical CO₂, and one is our slope through two measured rates. No barrier of a metal precursor, or on a nitride, was checked. As a rough test of energies, one molecule's ligand exchanges in r²SCAN+rVV10 released this share of a whole cycle's measured heat, which includes the film's condensation: 72% for Al₂O₃.", "In 97 random steps of this kind, searched with one potential, a second search with twice the tries found a path more than 0.1 eV lower, or one with no barrier, in 16, where barriers averaged 0.9 eV. Three slower ones hadn't ended, and neither search can find a mechanism that wasn't among its routes.", "On our structures, mostly of non-metals, VASP's single points repeated 133 of r²SCAN+rVV10's barriers to 0.008 eV on average (1% of their mean size), and 159 reaction energies to 0.012 eV (1%). A finer k-mesh moved such values by under 0.01 eV on average (under 1%), and by 0.17 eV at most.", "Energies are electronic ones, extrapolated to no smearing, with no zero-point, thermal or entropy terms and no spin–orbit coupling. They hold for this slab and coverage, and the slab's size wasn't varied for this case."], "doubts": ["Some of these results are doubtful; see the notes after them."], "reacting_bonds": {"site_and_mechanism": "at an OH bonded to two In, with the proton of a neighbour, an OH bonded to three In", "bonds_to_form": ["H134–N141", "Hf139–O130"], "bonds_to_break": ["O128–H134"], "bonds_free_to_break_or_stay": ["Hf139–N141"]}, "outcome": "One saddle was found on the path. The path's largest rise is from the adsorbed complex to the products apart.", "values": [{"quantity": "barrier", "definition": "The energy of the saddle less that of the adsorbed complex. The path itself starts 0.12 eV above the latter, and no barrier between those two was calculated. In rev-vdW-DF2 and RPBE, another of the path's saddles or minima gives a larger value, which is the one given.", "eV": {"r²SCAN+rVV10": 0.29, "HSE06-D3(BJ)": 0.23, "rev-vdW-DF2": 0.16, "RPBE": 0.28}, "agreement": "The slab's 3 methods with dispersion span 0.13 eV, or 45% of r²SCAN+rVV10's value.", "zero_point_term_to_add_eV": {"r²SCAN+rVV10": -0.08}}, {"quantity": "saddle's energy from the gas", "definition": "The energy of the saddle less that of the reactants apart. It's negative where the saddle lies below the gas's level.", "eV": {"r²SCAN+rVV10": -2.07, "HSE06-D3(BJ)": -2.08, "rev-vdW-DF2": -1.58, "RPBE": 0.74}, "agreement": "The slab's 3 methods with dispersion agree on the sign, and span 0.50 eV, or 24% of r²SCAN+rVV10's value. RPBE, without dispersion, has the opposite sign to r²SCAN+rVV10."}, {"quantity": "reverse barrier", "definition": "The energy of the saddle less that of the path's end.", "eV": {"r²SCAN+rVV10": 0.14, "HSE06-D3(BJ)": 0.14, "rev-vdW-DF2": 0.18, "RPBE": 0.24}, "agreement": "The slab's 3 methods with dispersion span 0.04 eV, or 29% of r²SCAN+rVV10's value.", "zero_point_term_to_add_eV": {"r²SCAN+rVV10": -0.14}}, {"quantity": "largest rise", "definition": "Each method's own largest rise from one state to a later one, between the reactants and the products, among the states that it calculated. In r²SCAN+rVV10 it's from the adsorbed complex to the products apart.", "eV": {"r²SCAN+rVV10": 0.47, "HSE06-D3(BJ)": 0.36, "rev-vdW-DF2": 0.33, "RPBE": 1.46}, "agreement": "The slab's 3 methods with dispersion span 0.14 eV, or 30% of r²SCAN+rVV10's value."}, {"quantity": "adsorption energy", "definition": "The energy of the adsorbed complex less that of the reactants apart. It's negative where the gas binds. The value includes a change of the surface's own, in which In76–O99 and In109–O130 parted. Places near the reacting sites were searched, and DFT also began from the lowest pose of a separate search over the whole face.", "eV": {"r²SCAN+rVV10": -2.36, "HSE06-D3(BJ)": -2.31, "rev-vdW-DF2": -1.61, "RPBE": 1.46}, "agreement": "The slab's 3 methods with dispersion agree on the sign, and span 0.75 eV, or 32% of r²SCAN+rVV10's value. RPBE, without dispersion, has the opposite sign to r²SCAN+rVV10."}, {"quantity": "reaction energy", "definition": "The energy of the products apart less that of the reactants apart. It's negative where the step releases energy. The surface after was relaxed from this path's end, and may not be in its lowest form.", "eV": {"r²SCAN+rVV10": -1.89, "HSE06-D3(BJ)": -1.95, "rev-vdW-DF2": -1.44, "RPBE": 0.35}, "agreement": "The slab's 3 methods with dispersion agree on the sign, and span 0.51 eV, or 27% of r²SCAN+rVV10's value. RPBE, without dispersion, has the opposite sign to r²SCAN+rVV10."}, {"quantity": "reaction energy to the lowest product found", "definition": "The same equation's energy, to the lowest product of a separate search over sites and conformers, which a learned potential proposed and DFT relaxed. No path to that product was calculated. This case's series take this value. Its route or site, before it relaxed: at an OH bonded to three In, with that group's own hydrogen. In it O128 is bonded to Hf139, In108, In105 and In115; Hf139 is bonded to N159, O128, N150, N168 and O130.", "eV": {"r²SCAN+rVV10": -2.0, "HSE06-D3(BJ)": -2.16, "rev-vdW-DF2": -1.71, "RPBE": -0.43}, "agreement": "The slab's 3 methods with dispersion agree on the sign, and span 0.45 eV, or 23% of r²SCAN+rVV10's value. RPBE, without dispersion, has the same sign as r²SCAN+rVV10."}, {"quantity": "reaction energy before anything leaves", "definition": "The energy of the path's end less that of the reactants apart.", "eV": {"r²SCAN+rVV10": -2.21, "HSE06-D3(BJ)": -2.22, "rev-vdW-DF2": -1.76, "RPBE": 0.49}, "agreement": "The slab's 3 methods with dispersion agree on the sign, and span 0.46 eV, or 21% of r²SCAN+rVV10's value. RPBE, without dispersion, has the opposite sign to r²SCAN+rVV10."}, {"quantity": "desorption energy of what leaves", "definition": "The energy of the products apart less that of the path's end. It includes the surface's relaxation afterwards, and no barrier to it was searched for.", "eV": {"r²SCAN+rVV10": 0.32, "HSE06-D3(BJ)": 0.27, "rev-vdW-DF2": 0.33, "RPBE": -0.14}, "agreement": "The slab's 3 methods with dispersion agree on the sign, and span 0.06 eV, or 19% of r²SCAN+rVV10's value. RPBE, without dispersion, has the opposite sign to r²SCAN+rVV10."}], "rate_constants": {"about": "log₁₀ of rates in s⁻¹ over one saddle at one site, by harmonic transition-state theory. Each takes its method's energies, and r²SCAN+rVV10's quantum vibrations of the atoms that the zero-point terms cover, with those under 50 cm⁻¹ raised to that. The spread is that of the methods with dispersion. It isn't the whole error, since tunnelling, other paths, anharmonic motion and the other atoms' entropy are left out. None is given where a barrier is too low for the theory, or from a molecule that the method binds by under 3kT. They haven't been checked against measurements, and aren't rates of growth or etching.", "tables": [{"of": "From the adsorbed complex over the saddle. The molecule can desorb instead, so this doesn't rank gases by how readily they react. In rev-vdW-DF2 and RPBE another saddle or minimum gives a larger rise, so there the step is probably slower. The products lie above this saddle, so the whole step can be far slower.", "rates": [{"celsius": 100, "log10_per_second": {"r²SCAN+rVV10": 9.7, "HSE06-D3(BJ)": 10.4, "rev-vdW-DF2": null, "RPBE": null}}, {"celsius": 200, "log10_per_second": {"r²SCAN+rVV10": 10.3, "HSE06-D3(BJ)": 10.8, "rev-vdW-DF2": null, "RPBE": null}}, {"celsius": 300, "log10_per_second": {"r²SCAN+rVV10": 10.6, "HSE06-D3(BJ)": 11.1, "rev-vdW-DF2": null, "RPBE": null}}, {"celsius": 400, "log10_per_second": {"r²SCAN+rVV10": 10.9, "HSE06-D3(BJ)": 11.3, "rev-vdW-DF2": null, "RPBE": null}}]}]}, "notes": ["DFT's first path had no barrier, and ended on the surface, before anything left, at -2.28 eV from the reactants apart in r²SCAN+rVV10. It then tried the proposed paths whose products the potential put lower. This record gives the second path. The first's last energy is -1.01 eV."], "states": {"about": "All of these are r²SCAN+rVV10's, unless a key names another method. An atom's number is its place in the cell, and a bonded neighbour is any atom within about 1.3 times the sum of the covalent radii, which at a saddle can be a mere contact. Energies count from the surface before the step, with any arriving gas far away. An imaginary wavenumber is from DFT's curvature along a direction that the optimiser's model gave, so its size is a lower limit. Stiff vibrations are the harmonic ones above 1300 cm⁻¹, of the atoms around the reacting bonds alone. A slab's gap and edges are those of the whole thin slab at its k-points, surface states and underside included, so they aren't the material's own. Where a molecule has no bound empty level, its LUMO is a state of its box. The dipole is the whole cell's, and is positive where its positive end is on top.", "in_order": [{"state": "the surface before the step", "is": "a minimum", "lengths_Å": {"O128–H134": 0.96}, "stiff_vibrations_per_cm": [3813, 3833], "bonded_neighbours_Å": {"O128": "H134 0.96, In108 2.28, In115 2.31, In105 2.43", "O130": "H138 0.96, In115 2.25, In109 2.29", "H134": "O128 0.96"}, "bader_charges_e": {"O128": -1.26, "O130": -1.25, "H134": 0.57}, "gap_eV": {"r²SCAN+rVV10": 1.77, "HSE06-D3(BJ)": 2.74}, "band_edges_from_the_vacuum_eV": {"r²SCAN+rVV10": {"highest_filled": -5.77, "lowest_empty": -4.0}, "HSE06-D3(BJ)": {"highest_filled": -6.43, "lowest_empty": -3.69}}, "dipole_e_Å": 0.02}, {"state": "the arriving gas", "is": "a molecule of HfC₈H₂₄N₄", "lengths_Å": {"Hf139–N141": 2.03}, "bonded_neighbours_Å": {"Hf139": "N141 2.03, N159 2.03, N168 2.04, N150 2.04", "N141": "C142 1.44, C140 1.45, Hf139 2.03"}, "bader_charges_e": {"Hf139": 2.4, "N141": -1.27}, "homo_lumo_gap_eV": {"r²SCAN+rVV10": 4.44, "HSE06-D3(BJ)": 4.79}}, {"state": "the adsorbed complex", "is": "a minimum off the path, the lowest that was found with the gas whole, which may lie at another site", "energy_eV": -2.36, "lengths_Å": {"Hf139–N141": 2.24, "Hf139–O130": 2.21, "N159–In109": 2.28}, "stiff_vibrations_per_cm": [3799, 3805], "bonded_neighbours_Å": {"In109": "O118 2.12, O95 2.16, O122 2.17, O84 2.25, O99 2.41, N159 2.28", "O130": "H138 0.96, Hf139 2.21, In115 2.24", "Hf139": "N168 2.08, N150 2.08, N159 2.23, N141 2.24, O130 2.21, O99 2.32", "N141": "C140 1.46, C142 1.46, Hf139 2.24, In104 2.34", "N159": "C160 1.47, C158 1.47, Hf139 2.23, In109 2.28"}, "bader_charges_e": {"In109": 1.9, "O130": -1.26, "Hf139": 2.58, "N141": -1.23, "N159": -1.24, "sum over the atoms from the gas": 0.16}, "gap_eV": {"r²SCAN+rVV10": 0.45, "HSE06-D3(BJ)": 1.25}, "dipole_e_Å": -0.17, "other_bonds_since_the_reactants": "O99–Hf139, In104–N141 and In109–N159 formed, and In76–O99 and In109–O130 parted"}, {"state": "the path's start", "is": "a minimum", "energy_eV": -2.23, "lengths_Å": {"H134–N141": 1.79, "Hf139–O130": 2.2, "O128–H134": 1.0, "Hf139–N141": 2.08}, "stiff_vibrations_per_cm": [3096, 3749], "bonded_neighbours_Å": {"O128": "H134 1.00, In108 2.22, In115 2.28, In105 2.37", "O130": "H138 0.97, Hf139 2.20, In115 2.21", "H134": "O128 1.00", "Hf139": "N168 2.05, N159 2.08, N141 2.08, N150 2.23, O130 2.20", "N141": "C142 1.45, C140 1.46, Hf139 2.08"}, "bader_charges_e": {"O128": -1.3, "O130": -1.28, "H134": 0.6, "Hf139": 2.49, "N141": -1.27, "sum over the atoms from the gas": 0.11}, "gap_eV": {"r²SCAN+rVV10": 0.59, "HSE06-D3(BJ)": 1.44}, "dipole_e_Å": 0.0, "other_bonds_since_the_reactants": "In104–N150 formed, and In109–O130 parted"}, {"state": "the saddle", "is": "a saddle", "energy_eV": -2.07, "lengths_Å": {"H134–N141": 1.35, "Hf139–O130": 2.13, "O128–H134": 1.16, "Hf139–N141": 2.2}, "angles_deg": {"O128–H134–N141": 176, "Hf139–N141–H134": 109, "N141–Hf139–O130": 81}, "imaginary_wavenumber_per_cm": 459, "stiff_vibrations_per_cm": [1446, 1497, 3786], "bonded_neighbours_Å": {"O128": "H134 1.16, In108 2.18, In115 2.25, In105 2.28", "O130": "H138 0.96, Hf139 2.13, In115 2.20", "H134": "O128 1.16, N141 1.35", "Hf139": "N168 2.05, N159 2.07, N150 2.18, N141 2.20, O130 2.13", "N141": "H134 1.35, C142 1.46, C140 1.47, Hf139 2.20"}, "bader_charges_e": {"O128": -1.29, "O130": -1.28, "H134": 0.57, "Hf139": 2.5, "N141": -1.22}, "gap_eV": {"r²SCAN+rVV10": 0.79, "HSE06-D3(BJ)": 1.65}, "dipole_e_Å": 0.09, "other_bonds_since_the_reactants": "In104–N150 formed, and In109–O130 parted"}, {"state": "the path's end", "is": "a minimum", "energy_eV": -2.21, "lengths_Å": {"H134–N141": 1.06, "Hf139–O130": 2.11, "O128–H134": 1.6, "Hf139–N141": 2.3}, "stiff_vibrations_per_cm": [1380, 1594, 2634, 3781], "bonded_neighbours_Å": {"O128": "In108 2.13, In115 2.20, In105 2.22", "O130": "H138 0.96, Hf139 2.11, In115 2.26", "H134": "N141 1.06", "Hf139": "N168 2.04, N159 2.07, N150 2.14, N141 2.30, O130 2.11", "N141": "H134 1.06, C142 1.47, C140 1.48, Hf139 2.30"}, "bader_charges_e": {"O128": -1.28, "O130": -1.28, "H134": 0.49, "Hf139": 2.5, "N141": -1.18}, "gap_eV": {"r²SCAN+rVV10": 1.19, "HSE06-D3(BJ)": 2.07}, "dipole_e_Å": 0.4, "other_bonds_since_the_reactants": "In104–N150 formed, and In109–O130 parted"}, {"state": "the surface after the step", "is": "a minimum", "lengths_Å": {"Hf139–O130": 2.12}, "stiff_vibrations_per_cm": [3794], "bonded_neighbours_Å": {"O128": "Hf139 2.18, In108 2.27, In105 2.27, In115 2.34", "O130": "H138 0.96, Hf139 2.12, In115 2.17", "Hf139": "N159 2.04, N168 2.06, N150 2.23, O130 2.12, O128 2.18"}, "bader_charges_e": {"O128": -1.33, "O130": -1.28, "Hf139": 2.52}, "gap_eV": {"r²SCAN+rVV10": 0.69, "HSE06-D3(BJ)": 1.51}, "band_edges_from_the_vacuum_eV": {"r²SCAN+rVV10": {"highest_filled": -4.81, "lowest_empty": -4.12}, "HSE06-D3(BJ)": {"highest_filled": -5.37, "lowest_empty": -3.86}}, "dipole_e_Å": -0.14, "other_bonds_since_the_reactants": "In104–N150 and O128–Hf139 formed, and In109–O130 parted"}, {"state": "the leaving gas", "is": "a molecule of C₂H₇N", "lengths_Å": {"H134–N141": 1.01}, "stiff_vibrations_per_cm": [1477, 3515], "bonded_neighbours_Å": {"H134": "N141 1.01", "N141": "H134 1.01, C142 1.45, C140 1.45"}, "bader_charges_e": {"H134": 0.34, "N141": -1.03}, "homo_lumo_gap_eV": {"r²SCAN+rVV10": 5.15, "HSE06-D3(BJ)": 5.6}}]}, "structures": {"about": "Positions in Å of the reacting groups and the atoms that hold them, with the vacuum along +z. The slab is periodic in its plane, so two bonded atoms may be printed a cell apart. The minima and saddles are r²SCAN+rVV10's.", "the path's start": "In104 2.07 9.12 14.17; In105 5.38 9.41 14.09; In108 7.16 12.39 14.23; In115 3.76 12.56 14.37; O128 5.49 11.43 15.33; O130 2.46 11.96 16.06; H134 5.25 11.25 16.28; H138 2.34 12.82 16.49; Hf139 2.65 10.64 17.81; C140 5.55 9.44 17.77; N141 4.74 10.65 17.89; C142 5.43 11.66 18.66; H143 6.48 9.64 17.22; H144 5.82 9.03 18.75; H145 5.02 8.67 17.20; H146 5.65 11.33 19.69; H147 4.83 12.58 18.73; H148 6.39 11.93 18.19; C149 1.79 7.82 16.95; N150 1.59 9.20 16.47; C151 0.18 9.53 16.71; H152 1.31 7.09 16.29; H153 2.86 7.58 16.97; H154 1.39 7.70 17.96; H155 -0.06 10.54 16.36; H156 -0.07 9.46 17.78; H157 -0.49 8.83 16.19; C158 3.04 8.41 19.98; N159 2.23 9.51 19.50; C160 1.05 9.64 20.33; H161 3.91 8.24 19.34; H162 2.47 7.46 20.01; H163 3.41 8.59 21.00; H164 0.44 10.48 20.01; H165 0.43 8.73 20.29; H166 1.32 9.79 21.39; C167 2.22 12.66 20.04; N168 1.81 12.28 18.70; C169 0.71 13.12 18.26; H170 2.99 11.98 20.41; H171 2.63 13.68 20.06; H172 1.39 12.63 20.75; H173 0.31 12.80 17.29; H174 -0.12 13.10 18.97; H175 1.01 14.18 18.15", "the saddle": "In104 2.07 9.11 14.14; In105 5.39 9.45 14.11; In108 7.14 12.36 14.25; In115 3.80 12.57 14.38; O128 5.49 11.40 15.29; O130 2.69 12.08 16.21; H134 5.12 11.13 16.35; H138 2.41 12.94 16.54; Hf139 2.59 10.60 17.75; C140 5.62 9.60 17.78; N141 4.78 10.79 17.61; C142 5.34 11.95 18.29; H143 6.62 9.78 17.35; H144 5.75 9.31 18.83; H145 5.20 8.75 17.23; H146 5.39 11.83 19.38; H147 4.75 12.84 18.07; H148 6.37 12.14 17.94; C149 1.93 7.76 17.01; N150 1.53 9.11 16.56; C151 0.06 9.18 16.64; H152 1.55 6.99 16.33; H153 3.02 7.67 17.01; H154 1.55 7.54 18.01; H155 -0.31 10.17 16.37; H156 -0.31 8.95 17.65; H157 -0.41 8.44 15.97; C158 3.83 9.62 20.62; N159 2.84 9.67 19.58; C160 1.60 9.11 20.09; H161 4.75 10.13 20.33; H162 4.10 8.58 20.89; H163 3.46 10.09 21.54; H164 0.78 9.21 19.37; H165 1.70 8.05 20.34; H166 1.27 9.64 21.00; C167 1.31 12.40 19.99; N168 1.28 11.92 18.62; C169 0.29 12.66 17.86; H170 2.06 11.87 20.57; H171 1.54 13.47 20.04; H172 0.33 12.27 20.48; H173 0.14 12.24 16.87; H174 -0.69 12.63 18.36; H175 0.55 13.73 17.73", "the path's end": "In104 2.06 9.10 14.12; In105 5.39 9.48 14.13; In108 7.13 12.35 14.24; In115 3.83 12.55 14.40; O128 5.51 11.40 15.24; O130 2.70 12.04 16.29; H134 4.90 10.96 16.65; H138 2.43 12.91 16.58; Hf139 2.39 10.57 17.77; C140 5.48 9.45 17.84; N141 4.69 10.68 17.66; C142 5.26 11.83 18.40; H143 6.52 9.62 17.58; H144 5.42 9.08 18.87; H145 5.10 8.68 17.16; H146 5.15 11.70 19.48; H147 4.74 12.74 18.09; H148 6.32 11.94 18.16; C149 1.86 7.74 17.03; N150 1.40 9.08 16.61; C151 -0.07 9.07 16.62; H152 1.54 6.97 16.31; H153 2.95 7.70 17.07; H154 1.46 7.46 18.01; H155 -0.47 10.05 16.37; H156 -0.46 8.78 17.61; H157 -0.47 8.33 15.91; C158 3.66 9.62 20.70; N159 2.71 9.69 19.61; C160 1.46 9.09 20.06; H161 4.60 10.10 20.45; H162 3.89 8.58 20.98; H163 3.27 10.12 21.60; H164 0.68 9.17 19.30; H165 1.58 8.03 20.31; H166 1.07 9.60 20.96; C167 0.97 12.35 19.95; N168 1.04 11.86 18.59; C169 0.08 12.54 17.75; H170 1.71 11.86 20.58; H171 1.15 13.44 20.00; H172 -0.03 12.18 20.38; H173 0.03 12.09 16.76; H174 -0.94 12.47 18.16; H175 0.29 13.62 17.61"}, "notes_on_the_results": {"doubts": ["Another proposed path, which might be lower, came to nothing in DFT. It reacted in another way first.", "One of the potential's lowest adsorbed complexes reacted as DFT relaxed it, by this step or another, so there may be a way with no barrier, or a deeper well before the saddle."]}, "run_times": ["search for the step's paths with the learned potential PET-MAD and D3(BJ) (175 atoms): 5,494 s on 16 vCPUs (AMD EPYC).", "first guesses at the step's saddles with the learned potential PET-MAD and D3(BJ) (175 atoms): 988 s on 16 vCPUs (AMD EPYC).", "searches for saddles and their ends with a learned potential, and not DFT, 3 runs (175 atoms): 28 to 491 s each on one shared H100.", "turning groups about their bonds, with no energies: 4 s on 4 vCPUs (AMD EPYC).", "relaxations with a learned potential, and not DFT, 2 runs (165 to 175 atoms): 47 to 61 s each on one shared H100.", "checks of the proposed structures with the learned potential PET-MAD and D3(BJ), 2 runs (175 atoms): 97 to 567 s each on 8 vCPUs (AMD EPYC).", "r²SCAN+rVV10 relaxation in our DFT code, with the learned potential PET-MAD choosing the steps, 10 runs (138 to 175 atoms): 40 to 464 s each on 16 vCPUs (AMD EPYC, AMD EPYC 9755, Intel Xeon).", "r²SCAN+rVV10 single point in our DFT code, with a search for lower electronic states, 15 runs (138 to 175 atoms): 127 to 410 s each on 16 vCPUs (AMD EPYC, AMD EPYC 9755, Intel Xeon).", "r²SCAN+rVV10 relaxation of a molecule in our DFT code, with the learned potential PET-MAD choosing the steps (37 atoms): 97 s on 16 vCPUs (AMD EPYC).", "r²SCAN+rVV10 single point of a molecule in our DFT code, with a search for lower electronic states (37 atoms): 53 s on 16 vCPUs (AMD EPYC).", "r²SCAN+rVV10 search for saddles and their ends in our DFT code, with the learned potential PET-MAD choosing the steps, 2 runs (175 atoms): 822 to 7,808 s each on 16 vCPUs (AMD EPYC).", "search for the lowest product with the learned potential PET-MAD and D3(BJ) (175 atoms): 1,323 s on 16 vCPUs (AMD EPYC).", "relaxations with the learned potential PET-MAD and D3(BJ) (165 atoms): 195 s on 16 vCPUs (AMD EPYC).", "r²SCAN+rVV10 relaxation of a molecule in our DFT code, with the learned potential PET-MAD choosing the steps, 3 runs (10 atoms): 25 to 35 s each on 8 vCPUs (AMD EPYC).", "r²SCAN+rVV10 single point of a molecule in our DFT code, with a search for lower electronic states, 3 runs (10 atoms): 25 to 33 s each on 8 vCPUs (AMD EPYC).", "rev-vdW-DF2 single point in our DFT code, with a search for lower electronic states, 2 runs (138 to 165 atoms): 73 to 111 s each on 16 vCPUs (AMD EPYC).", "RPBE single point in our DFT code, with a search for lower electronic states, 2 runs (138 to 165 atoms): 101 to 128 s each on 16 vCPUs (AMD EPYC, Intel Xeon).", "HSE06-D3(BJ) single point in our DFT code, with a search for lower electronic states (165 atoms): 23 s on one H100.", "rev-vdW-DF2 single point of a molecule in our DFT code, with a search for lower electronic states (37 atoms): 39 s on 16 vCPUs (AMD EPYC).", "RPBE single point of a molecule in our DFT code, with a search for lower electronic states (37 atoms): 22 s on 16 vCPUs (AMD EPYC).", "HSE06-D3(BJ) single point of a molecule in our DFT code, with a search for lower electronic states (37 atoms): 14 s on one H200.", "rev-vdW-DF2 single point of a molecule in our DFT code, with a search for lower electronic states, 2 runs (10 atoms): 12 to 24 s each on 8 vCPUs (AMD EPYC).", "RPBE single point of a molecule in our DFT code, with a search for lower electronic states, 2 runs (10 atoms): 9 to 14 s each on 8 vCPUs (AMD EPYC).", "HSE06-D3(BJ) single point of a molecule in our DFT code, with a search for lower electronic states, 2 runs (10 atoms): 18 to 28 s each on 8 vCPUs (AMD EPYC).", "HSE06-D3(BJ) single point in our DFT code, with a search for lower electronic states (138 atoms): 16 s on one H200.", "rev-vdW-DF2 single points on 3 structures in our DFT code, with a search for lower electronic states (175 atoms): 775 s on 16 vCPUs (AMD EPYC 9755).", "RPBE single points on 3 structures in our DFT code, with a search for lower electronic states (175 atoms): 387 s on 16 vCPUs (AMD EPYC 9755).", "HSE06-D3(BJ) single points on 3 structures in our DFT code, with a search for lower electronic states (175 atoms): 59 s on one H100.", "r²SCAN+rVV10 force constants by finite differences in our DFT code, 9 runs (37 to 175 atoms): 379 to 2,920 s each on 16 vCPUs (AMD EPYC, AMD EPYC 9755).", "r²SCAN+rVV10 force constants by finite differences in our DFT code, 2 runs (10 atoms): 103 to 112 s each on 8 vCPUs (AMD EPYC, Intel Xeon).", "rev-vdW-DF2 single points on 5 structures in our DFT code, with a search for lower electronic states (175 atoms): 720 s on 16 vCPUs (Intel Xeon 6975P-C).", "RPBE single points on 5 structures in our DFT code, with a search for lower electronic states (175 atoms): 680 s on 16 vCPUs (AMD EPYC 9755).", "HSE06-D3(BJ) single points on 5 structures in our DFT code, with a search for lower electronic states (175 atoms): 97 s on one H100.", "search for paths from the adsorbed complex with the learned potential PET-MAD and D3(BJ) (175 atoms): 7,135 s on 8 vCPUs (AMD EPYC 9755)."]}